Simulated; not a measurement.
{"molecule": "WHCl4", "what": "How tetrachlorohydridotungsten ionises, takes up an electron and breaks into ions, in the gas", "formula": "HCl4W", "about": "Each species is calculated as one molecule in vacuum, in its lowest form found. Molecules are chosen to fill series, and some have never been made.", "series": ["The ions of MHCl4, in the gas", "The ions of WCl4X, in the gas", "The ions of WHₙCl4, in the gas", "The ions of WH₅₋ₙClₙ, in the gas", "The ions of WHClₙ, in the gas", "Ions by the loss of H from MHCl4, in the gas", "Ions by the loss of X from WCl4X, in the gas", "Ions by the loss of H from WH₅₋ₙClₙ, in the gas", "Ions by the loss of H from WHClₙ, in the gas", "Ions by the loss of Cl from MHCl4, in the gas", "Ions by the loss of Cl from WCl4X, in the gas", "Ions by the loss of Cl from WHₙCl4, in the gas", "Ions by the loss of Cl from WH₅₋ₙClₙ, in the gas", "Ions by the loss of Cl from WHClₙ, in the gas"], "method": {"program": "PySCF 2.15.1, with density fitting. Our own code converges most of its orbitals, by direct minimisation, moves the atoms, and does some of its sums in a faster order.", "structures": "Relaxed in ωB97X-D3(BJ) and def2-TZVP (def2-SVP on C and H past 12 atoms), with core potentials beyond Kr, and with diffuse s and p functions for an anion. Differences of its forces gave the harmonic vibrations. Hirshfeld's charges and spins rest on spherical, spin-restricted Hartree–Fock atoms in their ground configurations, with fractional fillings.", "search": "A neutral's shapes, conformers and spins were searched with the learned potential OrbMol-v2, and then with DFT. Each ion was relaxed in its likely spins, first in def2-SVP, from the neutral's structure, from forms that the potential proposed and, with up to 8 atoms, from stretched and bent ones. It's the lowest form that any start reached, even if its bonds changed. Other isomers weren't searched for, and may lie lower.", "energies": "Differences of single points on those structures, with all electrons and scalar relativity (X2C), in x2c-TZVPPall with diffuse s, p and d functions (on H, x2c-TZVPall with a diffuse s). Each electronic state is the lowest found in ωB97X-D3(BJ), and the other methods start from it. Open shells are unrestricted, and so is a singlet where that was found to lower it. The main method is ωB97M-V, whose VV10 term is added after convergence, and B2GP-PLYP is a double hybrid. Each species has the spin that is lowest in ωB97M-V, unless all three other functionals put another lower. PBE0, and r²SCAN more so, tend to spread a hole or an extra electron too widely, which makes such ions too stable. An anion counts only if it holds its electron, in ωB97M-V and at its own structure, since the energy of one that doesn't depends on the basis.", "CCSD(T)": "On BHandHLYP's determinant of the same state, in x2c-QZVPPall with diffuse s to f functions (on H, x2c-TZVPPall with diffuse s and p). The empty orbitals are cut to the natural ones with fillings over about 10⁻⁴, and MP2 adds the rest. The valence is correlated, with the outer core of groups 1 to 12 and the filled d shell of groups 13 and 14. It isn't extrapolated to a complete basis.", "shared_terms": "Every method's value includes the same spin–orbit shift, from two-component X2C with Boettger's screening, in a split-valence basis, with 30% exact and 70% non-collinear Slater exchange, whose spin part is scaled where a transition metal's spin would otherwise change. In tests that scaling itself lowered a state by up to 0.14 eV (2% of an ionisation energy), and which states had it isn't recorded. The shift can also miss much of a degenerate level's lowering, which matters most in small radicals of heavy metals. Adiabatic values and thresholds are for 0 K, with the same unscaled zero-point energies. Vertical ones have none. An affinity is positive where the anion lies below the neutral.", "neutrals_whose_search_was_refined_in_PBE0-D3(BJ)_in_dft": ["WHCl4", "WCl4", "WHCl3"]}, "checks_against_measurements": ["On 24 measured vertical ionisation energies of transition metals' compounds (d⁰ and d¹⁰ halides and oxides, metallocenes and two carbonyls), ωB97M-V is off by a mean of 0.22 eV (2.3%), which passes the limit of 5% that was set beforehand, as do its trends. It had no case like this one, so this counts as unchecked.", "On 23 measured adiabatic ionisation energies of transition metals' compounds (small oxides, carbonyls, Cp compounds and three monofluorides), ωB97M-V is off by a mean of 0.22 eV (2.9%), which passes the limit of 5% that was set beforehand, as do its trends. It had no case like this one, so this counts as unchecked.", "On 36 measured adiabatic electron affinities of transition metals' compounds (mostly oxides and carbonyls, with only two halides), ωB97M-V is off by a mean of 0.20 eV (9.8%), which passes the limit of 12% that was set beforehand, as do its trends. It had no case like this one, so this counts as unchecked.", "On 14 measured vertical detachment energies (two thirds of them of metal halides' closed-shell anions), ωB97M-V is off by a mean of 0.13 eV (2.7%), but that is too few to judge. It gave no value for 1 more. Its mean signed error is -2.0%, and its largest is 0.22 eV. Its differences between related molecules are 17% off, and 5 of the 5 that are clearly not zero have the right sign. The other methods' mean errors are PBE0-D3(BJ) 11.1% on 14, r²SCAN-D4 15.0% on 14, B2GP-PLYP-D3(BJ) 5.4% on 14, CCSD(T) 1.2% on 14.", "On 16 measured thresholds of dissociative ionisation (of halomethanes, three hydrides and three carbonyls), ωB97M-V is off by a mean of 0.25 eV (2.1%), which passes the limit of 3% that was set beforehand, as do its trends. It had no case like this one, so this counts as unchecked.", "Vertical affinities and the other thresholds have no check of their own."], "check_of_the_search": "120 of these molecules, of up to 25 atoms, were drawn at random and calculated again from other starts, with twice the search. Of 63 main-group ones, 59 kept their ionisation energies and adiabatic affinity within 0.05 eV (about 0.5% of an ionisation energy), and in 1 a value changed by over 0.2 eV or only one search found the ion. Of 57 with a transition metal, 54 kept their ionisation energies and adiabatic affinity within 0.05 eV (about 0.5% of an ionisation energy), and in none a value changed by over 0.2 eV or only one search found the ion.", "check_in_a_second_code": "Psi4 1.11 repeated ωB97M-V's single points for 56 small molecules drawn at random, from its own first guess and with no search for the electronic state. Of 99 adiabatic ionisation energies and affinities, 88 agree within 0.02 eV (about 0.2% of an ionisation energy, or 1% of an affinity), and 9 differ by over 0.1 eV. In 8 of those Psi4's total energies are the higher, as they would be if it stopped in a higher state. The median difference is 0.3 meV. ", "ionisation": {"vertical_ionisation_energy": {"eV": {"ωB97M-V": 8.55, "PBE0-D3(BJ)": 8.34, "r²SCAN-D4": 8.11, "B2GP-PLYP-D3(BJ)": 8.16, "CCSD(T)": 8.31}, "agreement": "They agree on its sign, and span 0.44 eV (5% of ωB97M-V's).", "of_which_eV": {"spin–orbit": 0.06}}, "adiabatic_ionisation_energy": {"eV": {"ωB97M-V": 8.32, "PBE0-D3(BJ)": 8.11, "r²SCAN-D4": 7.94, "B2GP-PLYP-D3(BJ)": 8.0, "CCSD(T)": 8.16}, "agreement": "They agree on its sign, and span 0.38 eV (5% of ωB97M-V's).", "of_which_eV": {"zero-point": 0.04, "spin–orbit": 0.04}}, "the_ion's_relaxation_from_the_neutral's_structure_in_ωB97M-V_eV": -0.25, "the_orbital_that_is_emptied_in_ωB97M-V": {"percent_on": {"W 5d": 63, "Cl 3p": 34}, "rms_radius_Å": 1.7, "without_that_electron_it_is_a": "singlet"}}, "attachment": {"vertical_electron_affinity": {"eV": {"ωB97M-V": 2.57, "PBE0-D3(BJ)": 2.42, "r²SCAN-D4": 2.25, "B2GP-PLYP-D3(BJ)": 2.35, "CCSD(T)": 2.47}, "agreement": "They agree on its sign, and span 0.32 eV (12% of ωB97M-V's).", "of_which_eV": {"spin–orbit": 0.04}}, "adiabatic_electron_affinity": {"eV": {"ωB97M-V": 3.24, "PBE0-D3(BJ)": 3.01, "r²SCAN-D4": 2.91, "B2GP-PLYP-D3(BJ)": 3.0, "CCSD(T)": 3.15}, "agreement": "They agree on its sign, and span 0.33 eV (10% of ωB97M-V's).", "of_which_eV": {"zero-point": 0.06, "spin–orbit": 0.01}}, "anion's_vertical_detachment_energy": {"eV": {"ωB97M-V": 3.72, "PBE0-D3(BJ)": 3.51, "r²SCAN-D4": 3.3, "B2GP-PLYP-D3(BJ)": 3.45, "CCSD(T)": 3.58}, "agreement": "They agree on its sign, and span 0.42 eV (11% of ωB97M-V's).", "of_which_eV": {"spin–orbit": -0.03}}, "the_ion's_relaxation_from_the_neutral's_structure_in_ωB97M-V_eV": -0.63, "the_extra_electron's_orbital_in_the_relaxed_anion_in_ωB97M-V": {"percent_on": {"W 5d": 73, "Cl 3p": 24}, "rms_radius_Å": 1.6, "without_that_electron_it_is_a": "doublet"}}, "breaking": {"a_threshold_is": "The least energy that an electron has to bring, for two parts at rest in their lowest forms. An ion can appear later than that, since no barrier or rate of breaking is calculated, and attachment happens only at the molecule's resonances, which aren't calculated either. A negative threshold means that the step gives out energy. To break a bond into neutrals or an ion pair, an electron usually has to excite the molecule first, which can take several eV more than the energy given. Only the breaks that are listed were calculated, and another, such as one within a ligand or the loss of H2 or HX, may need less.", "breaks": [{"parts": [{"species": "WCl4", "name": "tungsten tetrachloride", "spins": {"WCl4": "triplet", "WCl4⁺": "doublet", "WCl4⁻": "quartet"}, "in_ωB97M-V_eV": {"adiabatic ionisation energy": 8.25, "adiabatic electron affinity": 2.3}}, {"species": "H", "name": "hydrogen atom", "spins": {"H": "doublet", "H⁺": "singlet", "H⁻": "singlet"}, "in_ωB97M-V_eV": {"adiabatic ionisation energy": 13.45, "adiabatic electron affinity": 0.76}}], "thresholds": [{"bond dissociation energy at 0 K": "WHCl4 → WCl4 + H", "eV": {"ωB97M-V": 1.83, "PBE0-D3(BJ)": 1.83, "r²SCAN-D4": 1.93, "B2GP-PLYP-D3(BJ)": 1.88, "CCSD(T)": 1.91}, "agreement": "They agree on its sign, and span 0.10 eV (5% of ωB97M-V's).", "of_which_eV": {"zero-point": -0.24, "spin–orbit": 0.0}}, {"dissociative ionisation": "e⁻ + WHCl4 → WCl4⁺ + H + 2 e⁻", "eV": {"ωB97M-V": 10.08, "PBE0-D3(BJ)": 9.93, "r²SCAN-D4": 9.89, "B2GP-PLYP-D3(BJ)": 9.86, "CCSD(T)": 10.04}, "agreement": "They agree on its sign, and span 0.22 eV (2% of ωB97M-V's).", "of_which_eV": {"zero-point": -0.21, "spin–orbit": 0.01}, "dissociation_energy_of_WHCl4⁺_into_these_in_ωB97M-V_eV": 1.76}, {"dissociative ionisation": "e⁻ + WHCl4 → WCl4 + H⁺ + 2 e⁻", "eV": {"ωB97M-V": 15.28, "PBE0-D3(BJ)": 15.47, "r²SCAN-D4": 15.54, "B2GP-PLYP-D3(BJ)": 15.46, "CCSD(T)": 15.51}, "agreement": "They agree on its sign, and span 0.26 eV (2% of ωB97M-V's).", "of_which_eV": {"zero-point": -0.24, "spin–orbit": 0.0}, "dissociation_energy_of_WHCl4⁺_into_these_in_ωB97M-V_eV": 6.96}, {"dissociative attachment": "e⁻ + WHCl4 → WCl4⁻ + H", "eV": {"ωB97M-V": -0.47, "PBE0-D3(BJ)": -0.29, "r²SCAN-D4": -0.03, "B2GP-PLYP-D3(BJ)": -0.22, "CCSD(T)": -0.35}, "agreement": "They leave its sign open, as one is within 0.05 eV of zero, and span 0.44 eV (94% of ωB97M-V's).", "of_which_eV": {"zero-point": -0.26, "spin–orbit": 0.0}, "dissociation_energy_of_WHCl4⁻_into_these_in_ωB97M-V_eV": 2.76}, {"dissociative attachment": "e⁻ + WHCl4 → WCl4 + H⁻", "eV": {"ωB97M-V": 1.06, "PBE0-D3(BJ)": 1.25, "r²SCAN-D4": 1.25, "B2GP-PLYP-D3(BJ)": 1.37, "CCSD(T)": 1.19}, "agreement": "They agree on its sign, and span 0.31 eV (29% of ωB97M-V's).", "of_which_eV": {"zero-point": -0.24, "spin–orbit": 0.0}, "dissociation_energy_of_WHCl4⁻_into_these_in_ωB97M-V_eV": 4.3}, {"ion pair": "e⁻ + WHCl4 → WCl4⁺ + H⁻ + e⁻", "eV": {"ωB97M-V": 9.32, "PBE0-D3(BJ)": 9.34, "r²SCAN-D4": 9.21, "B2GP-PLYP-D3(BJ)": 9.35, "CCSD(T)": 9.32}, "agreement": "They agree on its sign, and span 0.14 eV (2% of ωB97M-V's).", "of_which_eV": {"zero-point": -0.21, "spin–orbit": 0.01}}]}, {"parts": [{"species": "WHCl3", "name": "trichlorohydridotungsten", "spins": {"WHCl3": "triplet", "WHCl3⁺": "doublet", "WHCl3⁻": "quartet"}, "in_ωB97M-V_eV": {"adiabatic ionisation energy": 8.32, "adiabatic electron affinity": 1.94}}, {"species": "Cl", "name": "chlorine atom", "spins": {"Cl": "doublet", "Cl⁺": "triplet", "Cl⁻": "singlet"}, "in_ωB97M-V_eV": {"adiabatic ionisation energy": 12.99, "adiabatic electron affinity": 3.59}}], "thresholds": [{"bond dissociation energy at 0 K": "WHCl4 → WHCl3 + Cl", "eV": {"ωB97M-V": 2.81, "PBE0-D3(BJ)": 2.95, "r²SCAN-D4": 3.08, "B2GP-PLYP-D3(BJ)": 2.99, "CCSD(T)": 2.85}, "agreement": "They agree on its sign, and span 0.27 eV (10% of ωB97M-V's).", "of_which_eV": {"zero-point": -0.08, "spin–orbit": -0.01}}, {"dissociative ionisation": "e⁻ + WHCl4 → WHCl3⁺ + Cl + 2 e⁻", "eV": {"ωB97M-V": 11.13, "PBE0-D3(BJ)": 11.16, "r²SCAN-D4": 11.17, "B2GP-PLYP-D3(BJ)": 11.1, "CCSD(T)": 11.08}, "agreement": "They agree on its sign, and span 0.09 eV (1% of ωB97M-V's).", "of_which_eV": {"zero-point": -0.06, "spin–orbit": -0.05}, "dissociation_energy_of_WHCl4⁺_into_these_in_ωB97M-V_eV": 2.81}, {"dissociative ionisation": "e⁻ + WHCl4 → WHCl3 + Cl⁺ + 2 e⁻", "eV": {"ωB97M-V": 15.79, "PBE0-D3(BJ)": 15.92, "r²SCAN-D4": 16.11, "B2GP-PLYP-D3(BJ)": 15.88, "CCSD(T)": 15.75}, "agreement": "They agree on its sign, and span 0.36 eV (2% of ωB97M-V's).", "of_which_eV": {"zero-point": -0.08, "spin–orbit": 0.01}, "dissociation_energy_of_WHCl4⁺_into_these_in_ωB97M-V_eV": 7.47}, {"dissociative attachment": "e⁻ + WHCl4 → WHCl3⁻ + Cl", "eV": {"ωB97M-V": 0.87, "PBE0-D3(BJ)": 1.13, "r²SCAN-D4": 1.36, "B2GP-PLYP-D3(BJ)": 1.21, "CCSD(T)": 0.95}, "agreement": "They agree on its sign, and span 0.49 eV (56% of ωB97M-V's).", "of_which_eV": {"zero-point": -0.12, "spin–orbit": -0.01}, "dissociation_energy_of_WHCl4⁻_into_these_in_ωB97M-V_eV": 4.11}, {"dissociative attachment": "e⁻ + WHCl4 → WHCl3 + Cl⁻", "eV": {"ωB97M-V": -0.78, "PBE0-D3(BJ)": -0.57, "r²SCAN-D4": -0.49, "B2GP-PLYP-D3(BJ)": -0.52, "CCSD(T)": -0.67}, "agreement": "They agree on its sign, and span 0.29 eV (37% of ωB97M-V's).", "of_which_eV": {"zero-point": -0.08, "spin–orbit": 0.03}, "dissociation_energy_of_WHCl4⁻_into_these_in_ωB97M-V_eV": 2.46}, {"ion pair": "e⁻ + WHCl4 → WHCl3⁺ + Cl⁻ + e⁻", "eV": {"ωB97M-V": 7.54, "PBE0-D3(BJ)": 7.64, "r²SCAN-D4": 7.6, "B2GP-PLYP-D3(BJ)": 7.59, "CCSD(T)": 7.56}, "agreement": "They agree on its sign, and span 0.10 eV (1% of ωB97M-V's).", "of_which_eV": {"zero-point": -0.06, "spin–orbit": -0.01}}]}], "notes": ["In ωB97M-V the lowest dissociative ionisation here is e⁻ + WHCl4 → WCl4⁺ + H + 2 e⁻, at 10.08 eV. It's the lowest in the other methods too.", "In ωB97M-V the lowest dissociative attachment here is e⁻ + WHCl4 → WHCl3 + Cl⁻, at -0.78 eV. It's the lowest in the other methods too."]}, "structures": [{"species": "WHCl4", "spin": "doublet", "⟨S²⟩_in_ωB97M-V": 0.76, "in_ωB97X-D3(BJ)": {"parts": [{"part": "W", "count": 1, "Hirshfeld_charge_e": 0.48, "Hirshfeld_spin": 0.76}, {"part": "H", "count": 1, "distances_Å": {"W–H": 1.673}, "Hirshfeld_charge_e": -0.04, "Hirshfeld_spin": -0.01}, {"part": "Cl", "count": 1, "distances_Å": {"W–Cl": 2.247}, "Hirshfeld_charge_e": -0.11, "Hirshfeld_spin": 0.08}, {"part": "Cl", "count": 2, "distances_Å": {"W–Cl": 2.276}, "Hirshfeld_charge_e": -0.14, "Hirshfeld_spin": 0.08}, {"part": "Cl", "count": 1, "distances_Å": {"W–Cl": 2.214}, "Hirshfeld_charge_e": -0.04, "Hirshfeld_spin": 0.02}], "angles_degrees": {"Cl–W–Cl": [92, 101, 118, 151], "Cl–W–H": [77, 120, 123]}, "zero_point_energy_eV": 0.366, "harmonic_wavenumbers_cm⁻¹": "72 88 121 130 134 384 394 405 434 672 936 2140", "atoms_Å": "W 0.000 0.000 0.000; H 1.323 0.844 0.581; Cl -0.870 0.360 -2.040; Cl -0.924 1.904 0.837; Cl -0.956 -1.542 1.269; Cl 1.765 -1.154 -0.854"}}, {"species": "WHCl4⁺", "spin": "singlet", "spins_relaxed": ["singlet", "triplet"], "electronic_energies_of_other_low_spins_over_this_one_eV": {"triplet": {"ωB97M-V": 0.42, "PBE0-D3(BJ)": 0.69, "r²SCAN-D4": 0.98, "B2GP-PLYP-D3(BJ)": 0.89}}, "starts_relaxed": {"by the learned potential": 44, "by DFT": 19}, "in_ωB97X-D3(BJ)": {"parts": [{"part": "W", "count": 1, "Hirshfeld_charge_e": 0.66}, {"part": "H", "count": 1, "distances_Å": {"W–H": 1.656}, "Hirshfeld_charge_e": 0.01}, {"part": "Cl", "count": 2, "distances_Å": {"W–Cl": 2.176}, "Hirshfeld_charge_e": 0.1}, {"part": "Cl", "count": 2, "distances_Å": {"W–Cl": 2.208}, "Hirshfeld_charge_e": 0.07}], "angles_degrees": {"Cl–W–Cl": [98, 120, 149], "Cl–W–H": [74, 120]}, "zero_point_energy_eV": 0.402, "harmonic_wavenumbers_cm⁻¹": "112 113 156 160 176 436 453 454 479 713 1038 2192", "atoms_Å": "W 0.000 0.000 0.000; H 1.212 0.842 0.751; Cl -0.466 0.400 -2.088; Cl -0.966 1.782 0.875; Cl -1.122 -1.506 1.100; Cl 1.835 -1.183 -0.329"}}, {"species": "WHCl4⁻", "spin": "triplet", "⟨S²⟩_in_ωB97M-V": 2.01, "spins_relaxed": ["singlet", "triplet"], "electronic_energies_of_other_low_spins_over_this_one_eV": {"singlet": {"ωB97M-V": 0.35, "PBE0-D3(BJ)": 0.36, "r²SCAN-D4": 0.33, "B2GP-PLYP-D3(BJ)": 0.34, "note": "This is a mixture of spins (⟨S²⟩ is 1.00 in ωB97M-V), so the pure singlet's gap may differ much. It's probably about twice as large."}}, "starts_relaxed": {"by the learned potential": 44, "by DFT": 20}, "in_ωB97X-D3(BJ)": {"parts": [{"part": "W", "count": 1, "Hirshfeld_charge_e": 0.29, "Hirshfeld_spin": 1.63}, {"part": "H", "count": 1, "distances_Å": {"W–H": 1.663}, "Hirshfeld_charge_e": -0.09, "Hirshfeld_spin": 0.03}, {"part": "Cl", "count": 4, "distances_Å": {"W–Cl": 2.35}, "Hirshfeld_charge_e": -0.3, "Hirshfeld_spin": 0.09}], "angles_degrees": {"Cl–W–Cl": [89, 90, 170], "Cl–W–H": [95]}, "zero_point_energy_eV": 0.305, "harmonic_wavenumbers_cm⁻¹": "52 122 123 124 178 298 332 332 363 442 444 2114", "atoms_Å": "W 0.000 0.000 0.000; H 1.291 0.906 0.526; Cl -0.143 1.041 -2.101; Cl -1.633 1.472 0.828; Cl -0.183 -1.266 1.970; Cl 1.315 -1.703 -0.945"}}], "run_times": ["ωB97X-D3(BJ) relaxations of a neutral species, with its vibrations, and its single points in four functionals and with spin–orbit coupling, and its ions at that structure, its Hartree–Fock orbitals and its dipole in small fields, in PySCF, 2 runs (5 to 6 atoms): 1,146 to 1,245 s each on 8 vCPUs (AMD EPYC).", "CCSD(T) in a quadruple-zeta basis, in PySCF, 18 runs (5 to 6 atoms): 321 to 6,142 s each on 16 vCPUs (AMD EPYC, Intel Xeon).", "search over the ions' shapes, conformers and spins, with the learned potential OrbMol-v2, 3 runs (5 to 6 atoms): 22 to 38 s each on 4 vCPUs (AMD EPYC).", "ωB97X-D3(BJ) relaxations of a cation, with its vibrations, and its single points in four functionals and with spin–orbit coupling, in PySCF, 2 runs (5 to 6 atoms): 579 to 1,121 s each on 8 vCPUs (AMD EPYC).", "ωB97X-D3(BJ) relaxations of an anion, with its vibrations, and its single points in four functionals and with spin–orbit coupling, in PySCF, 2 runs (5 to 6 atoms): 1,627 to 2,119 s each on 8 vCPUs (AMD EPYC).", "ωB97X-D3(BJ) relaxations of a neutral species, with its vibrations, and its single points in four functionals and with spin–orbit coupling, and its ions at that structure, its Hartree–Fock orbitals and its dipole in small fields, in PySCF, 3 runs (1 to 5 atoms): 6 to 810 s each on 4 vCPUs (AMD EPYC).", "CCSD(T) in a quadruple-zeta basis, in PySCF, 6 runs (1 atoms): 4 to 10 s each on 4 vCPUs (AMD EPYC).", "ωB97X-D3(BJ) relaxations of a cation, with its vibrations, and its single points in four functionals and with spin–orbit coupling, in PySCF, 3 runs (1 to 5 atoms): 4 to 905 s each on 4 vCPUs (AMD EPYC).", "ωB97X-D3(BJ) relaxations of an anion, with its vibrations, and its single points in four functionals and with spin–orbit coupling, in PySCF, 3 runs (1 to 5 atoms): 4 to 1,914 s each on 4 vCPUs (AMD EPYC)."]}